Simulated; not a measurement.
{"formula": "Ba2RhCuGa6", "space_group": "R-3m", "property": "optical response and colour of a metal", "method": {"name": "r²SCAN", "program": "dft", "known_error": "In our tests on 21 metals, its reflectance near 633 nm missed the measured one by 4 percentage points in the median, but by 19 to 28 in copper, TiN and AuAl₂, and in an earlier test by 38 in VN."}, "notes": ["The spectrum is that of independent particles, without local fields or spin–orbit coupling. The free electrons' damping isn't calculated, but taken as 0.1 eV. The transitions between bands are smeared by 0.1 eV, and their lifetimes, which would smooth peaks and dips, are left out.", "A reflectance is a flat surface's at normal incidence, and the colour is that of its mirror reflection in daylight. They and ε are means over polarisations. The film is free-standing and has that mean ε, and the sunlight is AM1.5G. The sphere is far smaller than the wavelength, and a value for a range is a mean over photon energy. The dip is the lowest clear local minimum from 390 to 750 nm, and its place is only rough.", "The lowest plasmon is taken as the first energy at which ε₁ rises through zero with an ε₂ under 2, or under 5 if that zero is sharp. The strongest peak of energy loss can lie far higher. Over 8 eV ε₁ often grazes zero, so the plasmon can be many eV wide, and another zero could have counted. Its energy hasn't been tested against measurement."], "values": {"unscreened_plasma_energy_of_free_electrons_eV": 3.03, "least_unscreened_plasma_energy_over_polarisations_eV": 2.85, "polarisation_of_plasmon_and_onset": "along c", "lowest_plasmon_eV": 11.91, "interband_onset_eV": null, "reflectance_percent": {"450 nm": 56, "550 nm": 59, "633 nm": 57, "650 nm": 56}, "permittivity_at_633_nm": {"ε1": 2.9, "ε2": 25}, "dip_in_reflectance": {"wavelength_nm": 690, "reflectance_percent": 54}, "interband_ε2": {"0.5 eV": 58, "0.75 eV": 57, "1 eV": 30, "1.25 eV": 26, "1.5 eV": 25, "2 eV": 25, "3 eV": 13, "5 eV": 5.8}, "colour_CIELAB": {"L*": 81, "a*": -2, "b*": 3, "C*": 3}, "sunlight_absorbed_by_an_opaque_piece_percent": 41, "daylight_through_a_10_nm_film_percent": 20, "width_of_hyperbolic_range_eV": 0.0, "absorption_of_a_small_sphere_in_water_um2_per_um3": {"400 to 700 nm": 16, "700 to 1350 nm": 5.1}, "mean_interband_ε2_from_800_to_2500_nm": 38}, "structure": {"cell": {"a": 6.575, "c": 17.619}, "sites": [["Ba", "6c", 0, 0, 0.2051], ["Rh", "3a", 0, 0, 0], ["Cu", "3b", 0, 0, 0.5], ["Ga", "18h", 0.1331, 0.8669, 0.6152]], "relaxed_in": "r²SCAN", "starting_structure": "a calculated one from the Alexandria database"}, "ground_state": {"method": "r²SCAN", "program": "dft", "energy_above_hull_meV_per_atom": 66, "magnetic_order": "none"}, "notes_on_the_results": {"notes": ["The free electrons' plasma energy is 3.03 eV (2.9 across c and 3.4 along c). The plasmon is given for light polarised along c, where the crystal conducts best. That polarisation's ε₁ first rises through zero at 0.55 eV, but with an ε₂ of 69 that is too damped to count as a plasmon. The lowest zero that is sharp, or has little loss, is the plasmon at 11.91 eV.", "For light polarised along c, the ε₂ of the transitions between bands is already over 1 at 0.3 eV, the lowest energy that is looked at, so no onset is given. A clear window, in which it stays under 1 just above the plasmon, is looked for only where the plasmon lies under 5 eV.", "At 633 nm, by axis, ε is 7.1 + 28i across c and −5.4 + 17i along c. Depending on the polarisation, it reflects 56% across c and 58% along c, a contrast of 2 points.", "The absorption of a small sphere of it in water has no strong, clear peak between 0.5 and 5 eV, but rises to 88 μm² per μm³ by 5 eV. The sphere's plasmon needs ε₁ near −3.5 and a small ε₂.", "From 1.00 eV to 2.15 eV, ε₁ is negative for one polarisation and positive for another, and that is the widest of several such stretches. But to count as hyperbolic it has to be larger in size than ε₂ in both, and no such range is 0.05 eV wide. Within that stretch it comes nearest at 1.36 eV, where ε is 9.5 + 25i across c and −12 + 28i along c.", "The remaining notes are on the crystal's structure and ground state.", "The crystal's relaxation began in space group C2/m with 10 atoms in the primitive cell, and ended within 0.03 Å of the higher symmetry of space group R-3m."]}, "run_times": {"this_property": ["r²SCAN single point with independent-particle optics (10 atoms, 294 k-points, 146 bands, k·p interpolation between the k-points): 62 s on 16 vCPUs (AMD EPYC)."]}}